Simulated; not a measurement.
{"formula": "CdCoPu2O8", "space_group": "Cmmm", "property": "relaxed structure and formation energy", "method": {"name": "r²SCAN+U (U = 2.3 eV on Co)", "program": "dft", "known_error": "On oxides and halides with a U in our tests, it missed measured formation enthalpies by 0.03 eV per atom and volumes by 1% on average."}, "notes": ["A learned potential took the relaxation's first steps, and DFT finished it. No distortion of lower symmetry was looked for, except any that an order of spins or orbitals brings, so the crystal may be unstable against one.", "The values with spin–orbit coupling rest on a further run, with no atom moved and the spins started along c. All the others leave it out. With Pa to Cm we haven't tested the coupling's effect on the formation energy against measurement, and it can differ much between functionals and between programs.", "The hull is built from a list of measured and predicted phases of these elements, in the same method. Most of those were relaxed by a learned potential and then loosely by DFT, which in a few left the potential's cell as it was.", "The energies of the metals with a U, and of O₂, F₂ and Cl₂, each have a shift that is fitted to measured formation enthalpies.", "The density takes Pu's mass number as 244.", "A label such as O1 counts that element's sites, in the structure's order.", "Our list of phases has no other structure of this formula, so none was compared.", "A partly filled 5f shell has several states in r²SCAN, and a calculation can end in one that is up to 0.1 eV per atom above the lowest, with another gap and another ranking of the magnetic orders.", "The moments on plutonium are the spins alone, without the orbital moment, which opposes the spin and is usually as large or larger. The real moments on plutonium, and their order, may be quite different, or they may vanish.", "Plutonium has no stable isotope, so this crystal is radioactive.", "Its gap is called direct or indirect in the zone of the magnetic cell, which is twice as large as the crystal's primitive cell and folds its bands. r²SCAN puts the filled 5f levels of plutonium too high and the empty ones too low, so the real gap may be much wider than r²SCAN's, as it was by 1.5 to 2 eV in our tests of three dioxides.", "r²SCAN+U can choose the wrong magnetic order, or give one to a crystal that really has none."], "caution": "Some of these results are doubtful; see the notes after them.", "structure": {"cell": {"a": 6.615, "b": 6.766, "c": 6.971}, "sites": [["Cd", "2a", 0, 0, 0], ["Co", "2d", 0, 0, 0.5], ["Pu", "4l", 0, 0.5, 0.2551], ["O", "4i", 0, 0.3161, 0], ["O", "4j", 0, 0.3016, 0.5], ["O", "8o", 0.2122, 0, 0.2659]], "relaxed_in": "r²SCAN+U (U = 2.3 eV on Co)", "before_relaxation": {"source": "a calculated one from the Alexandria database", "space_group": "Cmmm", "cell": {"a": 6.723, "b": 6.908, "c": 6.925}, "sites": [["Cd", "2a", 0, 0, 0], ["Co", "2d", 0, 0, 0.5], ["Pu", "4l", 0, 0.5, 0.2556], ["O", "4i", 0, 0.3189, 0], ["O", "4j", 0, 0.3036, 0.5], ["O", "8o", 0.211, 0, 0.2679]]}}, "values": {"formation_energy_eV_per_atom": -2.286, "energy_above_hull_meV_per_atom": 46, "band_gap_eV": 0.6, "gap_is_direct": false, "least_direct_gap_eV": 0.65, "density_g_per_cm3": 8.38, "volume_Å3_per_atom": 13.0, "magnetic_order": "antiferromagnetic", "kind_of_order_is_decided_in_this_method": true, "net_moment_μB_per_formula_unit": 0.0, "formation_energy_with_spin_orbit_eV_per_atom": -2.361, "band_gap_with_spin_orbit_eV": 0.54, "dimensions_of_bonding": 3, "is_polar": false, "nearest_neighbours_Å": {"Pu–O": 1.9, "Co–O": 2.04, "Cd–O": 2.14}, "neighbours": {"Cd": "6 O (2 at 2.14 and 4 at 2.33 Å) [CdO₆ octahedron, angles 74 to 106°]", "Co": "6 O (2 at 2.04 and 4 at 2.15 Å) [CoO₆ octahedron, angles 81 to 99°]", "Pu": "6 O (2 at 1.90 and 4 at 2.17 Å, the nearest two 175° apart) [PuO₆ octahedron, uneven bonds, angles 70 to 107°]", "O1": "1 Cd at 2.14 Å and 2 Pu at 2.17 Å", "O2": "1 Co at 2.04 Å and 2 Pu at 2.17 Å", "O3": "1 Pu at 1.90 Å, 1 Co at 2.15 Å and 1 Cd at 2.33 Å"}, "shortest_distances_of_other_pairs_Å": {"Pu–Pu": 3.41, "Cd–Co": 3.49, "Co–Pu": 3.72, "Cd–Pu": 3.76}, "lowest_mixture_of_other_formulas": [{"formula": "CdPuO4", "space_group": "Cmmm", "share_of_atoms": 0.5, "formation_energy_eV_per_atom": -2.314, "structure_is_by_analogy": true}, {"formula": "PuO2", "space_group": "Fm-3m", "share_of_atoms": 0.25, "formation_energy_eV_per_atom": -3.679, "structure_is_from": "the Materials Project"}, {"formula": "Co3O4", "space_group": "Fd-3m", "share_of_atoms": 0.194, "formation_energy_eV_per_atom": -1.309, "structure_is_from": "the Materials Project"}, {"formula": "O2", "share_of_atoms": 0.056}], "energy_above_that_mixture_meV_per_atom": 46}, "notes_on_the_results": {"notes": ["Through its 6 O, Cd shares edges with 2 Co, and corners with 8 Pu. Through its 6 O, Co shares edges with 2 Cd, and corners with 8 Pu. Through its 6 O, Pu shares edges with 2 Pu, and corners with 4 Cd and 4 Co.", "The formation energy is relative to hcp Cd, Co's fitted energy, distorted δ-Pu (not its usual form, antiferromagnetic in r²SCAN, unlike the real metal) and O₂'s fitted energy.", "In its magnetic order, a distortion strains the crystal by up to 0.7% and shifts atoms by up to 0.06 Å, which is averaged out in the structure that is given.", "Occupations of the d shells' natural orbitals, out of 1 for each spin, with U = 2.3 eV on Co: Co, majority 1.00, 0.99 × 2, 0.98 × 2 and minority 0.99, 0.97, 0.14, 0.09, 0.05.", "The electrons with a U may settle in several states, and this is the lowest that a search found in this cell.", "Spin–orbit coupling changes the gap by at most a third, and on average narrows the direct gaps by under a third of the least one, so the bands are taken not to be inverted by it."]}, "run_times": {"relaxation_and_ground_state": ["The learned potential PET-OMat, first guess at the structure, which DFT may not use (12 atoms): 6 s on 4 vCPUs (AMD EPYC).", "r²SCAN+U single point, 15 runs: from 26 s (12 atoms, 60 k-points, spin-polarised) to 2.1 min (12 atoms, 108 k-points, spin-polarised, light settings) on 4 vCPUs (Intel Xeon), summing to 17 min.", "r²SCAN+U single point, 32 runs (spin-polarised): from 23 s to 2.9 min (both of those: 24 atoms, 72 k-points, light settings) on 16 vCPUs (Intel Xeon), summing to 31 min.", "r²SCAN+U search for the lowest filling of the orbitals, 3 runs (spin-polarised, light settings): from 47 s (12 atoms, 3×3×3 k-mesh) to 2.2 min (24 atoms, 12 k-points) on 4 vCPUs (Intel Xeon), summing to 5.2 min.", "r²SCAN+U relaxation, 6 runs (spin-polarised): from 65 s (12 atoms, 240 k-points, 2 steps) to 5.1 min (24 atoms, 128 k-points, 7 steps) on 16 vCPUs (Intel Xeon), summing to 13 min.", "r²SCAN+U single point with band energies, 3 runs (24 atoms, spin-polarised): from 38 s (36 k-points, bands at 15 k-points) to 87 s (128 k-points, bands at 133 k-points) on 16 vCPUs (Intel Xeon), summing to 3.0 min.", "r²SCAN+U+SOC single point with band energies, 2 runs (24 atoms, 36 k-points): 8.3 min (bands at 15 k-points) and 20 min (with a search for the band edges over many further k-points) on 16 vCPUs (Intel Xeon).", "Together these used 22 vCPU-hours."]}}